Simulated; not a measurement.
{"property": "capture of carriers at a defect's level", "host": "4H-SiC", "formula": "SiC", "space_group": "P6_3mc", "defect": "S on a site of C next to an interstitial H", "symbol": "S_C–H_i", "level": "(+3/+2)", "lies_on": "the quasi-cubic site of C", "method": "Every value is calculated by DFT, and not measured, in our plane-wave PAW DFT code. Each is under its method's name: the screened hybrid HSE06; DD-r²SCAN, which is r²SCAN with a share of 1/ε∞ = 0.151 of unscreened exact exchange; the middle-range hybrid HISS; or plain r²SCAN, whose gap is too narrow. The cell has 160 sites, on r²SCAN's lattice, with a shifted 2×2×2 k-mesh and smooth cutoffs centred on 480 eV (HSE06 and HISS) and 510 eV (DD-r²SCAN and r²SCAN). Each charge's start came from a search of many sites, shapes and spins in r²SCAN and HSE06, on an earlier build. HSE06 relaxed those starts. To find two states that a downhill path joins, one charge's structure is then given the other charge and relaxed. Each method relaxed both states at those spins, and followed each along the line through the minima, with closed shells kept unpolarised. Lower electronic states were searched for at both minima's structures, and not at the other points. The points take a looser SCF tolerance than the default, which moved a test's energy by under 0.2 meV. Where the carrier leaves its orbital on the defect, the difference of the two curves is extended as a straight line. Levels have Kumagai and Oba's correction (Phys. Rev. B 89, 195205), and count from that method's own band edges. The ions beyond the cell are added, as a second vibration that a point charge displaces, to the relaxation energies, Huang–Rhys factors, light, barriers and cross-sections. Cross-sections follow Alkauskas, Yan and Van de Walle (Phys. Rev. B 90, 075202), on each method's anharmonic curves. All take HSE06's electron–phonon coupling with the bands within 26 meV of the edge, uncorrected for the cell's charge, and a point charge's Sommerfeld factor at HSE06's harmonic mean mass. That analysis is by our own code. There is no spin–orbit coupling, dispersion term, vibrational entropy or narrowing of the gap by vibrations.", "lab_check": {"result": "This kind missed most of the marks that were set before it was compared with measurements. Only its levels passed. The figures are HSE06's, mostly for Si, Ge and GaN, and no gate oxide or silicon nitride was checked.", "levels": "Passed in HSE06 and DD-r²SCAN, and missed in the other two. 55 of 57 were found, and missed by 0.13 eV on average (10% of the gap), and by up to 0.67. DD-r²SCAN's missed by 0.13, HISS's by 0.18 and r²SCAN's by 0.28. Differences within a host missed by 0.14 eV, which is 90% of their mean size, though those over 0.2 eV had the right sign in 93% of pairs. The only three in oxides (Ga₂O₃ and ZnO) were all about 0.4 eV too shallow (34 to 71% of their depth). HSE06's gaps of GaN and AlN are 8% too narrow, and the other hybrids' 5 to 16% too wide. Oxides' gaps may be further off.", "relaxation_energies": "Missed. 20 were too large by 0.17 eV on average (53% of the measured mean), as an offset and not a factor, and the other hybrids' were larger still. In GaN about 0.07 eV of that comes from how the measured ones are defined. Changes within a host were good to 28%, and those over 0.1 eV had the right sign in 96% of pairs. Ten phonon energies were 37% too low, largely as they leave out the ions beyond the cell.", "light": "Missed. All 16 energies were too low, by 0.45 eV on average (17%; DD-r²SCAN's missed by 12% and HISS's by 11%) and by up to 1.3 in ZnO, though changes over 0.2 eV within a host all had the right sign. Ten widths in GaN were within 11% on average, but their order was unreliable.", "cross_sections": "Missed badly. 30 of 44 got a value. The 16 that release under three times their relaxation energy were off by a median factor of 10, and by up to 10⁵. The other 14 were off by a median factor of about 6,000, and by up to 10¹⁰ or more, nearly all too low, as were all 7 at attractive centres.", "barriers": "Missed. The cross-sections' own had a value for only 11, which missed by 0.02 eV on average, or as much as their size. Of the 16 classical barriers on the curves, 8 were under 0.1 eV, and the rest were 0.12 to 2.3 eV. So a high barrier or a small cross-section here doesn't show that the real capture is slow."}, "known_error": "A random sample, of 69 levels of 25 defects, was repeated in HSE06 in a cell about twice as large, at one k-point. In gaps over 2 eV the levels moved by 0.3% of the gap on average, the relaxation energies by 1.5% of their mean and the barriers by 5% of theirs. In narrower gaps those were 1.3%, 7% and 27%, the last mostly in a few cases. Cross-sections typically moved under twofold, but at worst by over 10⁵ (in Ge). By the later, fuller set of those repeats, about one in nine distances between the minima, and one in seven Huang–Rhys factors, moved by 10% or more. Searching 26 crossings in all coordinates changed their barriers by about 20% of their mean, and lowered 5 by over 0.1 eV. In a small cell, VASP's HSE06 repeated 172 sums of the two relaxation energies to 0.3% of their mean in the wider gaps, and to 0.5% in the narrower. In one more it ended in another electronic state, and was 55% higher. A barrier that rests on an extended curve is rough. Searching 61 defects again, with three times the random moves, found a lower state at 7 of their 183 stable charges (4%).", "definitions": "Q is the mass-weighted distance along the straight line from the higher charge's minimum (x = 0) to the lower's (x = 1). A charge's relaxation energy is its energy at the other's structure above its own minimum. Its phonon energy is from the cell's curvature along Q about that minimum, and its Huang–Rhys factor counts the phonons in its relaxation. A barrier on the curves is the least classical energy at which the two states meet, with the carrier at its band's edge. Tunnelling or a crossing off the line can make a real activation energy far lower, and a repulsive centre's field adds to it. Marcus's is (released − λ)²/4λ, for the mean relaxation energy λ, where the two are within twofold. A capture is inverted if it releases more than the final charge's relaxation energy. Light's energies are vertical ones, between the level and that band's edge. They're given where they lie in the gap and both charges keep the carrier on the defect, and don't show that it glows. A width is at half height, for a Gaussian. It takes one vibration along the line for all those in the cell, and so is narrower than they would give wherever soft and stiff ones both take part. A cross-section is for direct capture by many phonons alone, into one final structure, and is the coefficient over √(3kT/m), with the density-of-states mass. It leaves out capture through excited or hydrogen-like states, other vibrations, Auger capture and light, so a real one can be far larger. The carrier is taken to be in its band, though many oxides trap holes by themselves. A host's atom between the sites, with an empty site beside it, has sometimes just swung aside by about 1 Å, with its bonds whole. A small v is a vacancy.", "notes_with_values_in_HSE06_unless_they_name_another_method": ["Some of these results are doubtful; see the notes after them."], "band_gap_eV": {"HSE06": 3.14, "DD-r²SCAN": 3.5, "HISS": 3.68, "r²SCAN": 2.61}, "level_above_valence_band_eV": {"HSE06": 1.53, "DD-r²SCAN": 1.65, "HISS": 1.94, "r²SCAN": 1.06}, "distance_between_the_minima_u½Å": {"HSE06": 1.66, "DD-r²SCAN": 1.72, "HISS": 1.76, "r²SCAN": 1.78}, "longest_move_of_an_atom_Å": {"HSE06": 0.99, "DD-r²SCAN": 1.04, "HISS": 1.04, "r²SCAN": 1.08}, "part_of_each_relaxation_energy_from_ions_beyond_the_cell_eV": 0.09, "states": [{"charge": 3, "net_spin_μB": 0, "structure_in_HSE06": "One H lies between the sites, with 1 C at 1.11 Å. One S lies on a 4-fold site of C, with 4 Si at 2.17 to 2.20 Å. Those two atoms are 4.74 Å apart.", "relaxation_energy_eV": {"HSE06": 2.63, "DD-r²SCAN": 2.7, "HISS": 3.04, "r²SCAN": 2.19}, "phonon_energy_meV": {"HSE06": 140, "DD-r²SCAN": 133, "HISS": 129, "r²SCAN": 133}, "Huang_Rhys_factor": {"HSE06": 19.0, "DD-r²SCAN": 20.0, "HISS": 24.0, "r²SCAN": 17.0}}, {"charge": 2, "net_spin_μB": 1, "structure_in_HSE06": "One H lies between the sites, with 3 Si at 1.76 to 1.98 Å and 2 C at 1.95 to 1.98 Å. One S lies on a 4-fold site of C, with 4 Si at 2.18 to 2.24 Å. Those two atoms are 3.99 Å apart.", "relaxation_is_a_rough_one_from_an_extended_curve_in": "HSE06, DD-r²SCAN, HISS and r²SCAN", "relaxation_energy_eV": {"HSE06": 1.0, "DD-r²SCAN": 1.14, "HISS": 1.13, "r²SCAN": 1.0}, "phonon_energy_meV": {"HSE06": 82, "DD-r²SCAN": 80, "HISS": 86, "r²SCAN": 78}, "Huang_Rhys_factor": {"HSE06": 12.0, "DD-r²SCAN": 14.0, "HISS": 13.0, "r²SCAN": 12.0}}], "electron_capture": {"reaction": "S_C–H_i(+3) + e⁻ → S_C–H_i(+2)", "centre": "attractive", "energy_released_eV": {"HSE06": 1.61, "DD-r²SCAN": 1.85, "HISS": 1.74, "r²SCAN": 1.55}, "barrier_rests_on_an_extended_curve_in": "HSE06, DD-r²SCAN, HISS and r²SCAN", "barrier_on_the_curves_eV": {"HSE06": "0.1 to 0.4, by where the extension begins", "DD-r²SCAN": "0.1 to 0.5, by where the extension begins", "HISS": "0.1 to 0.4, by where the extension begins", "r²SCAN": "0.1 to 0.4, by where the extension begins"}, "no_cross_section": "No usable electron–phonon coupling was obtained."}, "hole_capture": {"reaction": "S_C–H_i(+2) + h⁺ → S_C–H_i(+3)", "centre": "repulsive", "energy_released_eV": {"HSE06": 1.53, "DD-r²SCAN": 1.65, "HISS": 1.94, "r²SCAN": 1.06}, "no_cross_section": "No usable electron–phonon coupling was obtained."}, "agreement_between_methods": {"the_level_lies": {"in the gap's lower half": "HSE06, DD-r²SCAN and r²SCAN", "in the gap's upper half": "HISS"}, "the_electron's_capture_is": {"inverted": "HSE06, DD-r²SCAN, HISS and r²SCAN"}, "the_hole's_capture_is": {"not inverted": "HSE06, DD-r²SCAN, HISS and r²SCAN"}, "range_of_λ_among_the_hybrids_as_percent_of_its_mean": 14}, "atoms_in_HSE06": {"orbital_that_takes_the_carrier": "By Löwdin's projections at x = 0.44 and one k-point, which can make like atoms differ, it has 25% on H1 (mostly s), 10% on Si4 (mostly p), 8% on C1 (mostly p) and 7% on Si8 (mostly p), and 5% on the half of the atoms that is furthest from the defect.", "bonds_and_near_distances_that_change_most_Å_from_+3_to_+2": ["Si4–H1 2.647 → 1.764", "C1–H1 1.110 → 1.952", "Si1–H1 1.756 → 2.312", "C1–Si1 2.085 → 1.896", "Si4–S1 2.173 → 2.236", "C1–Si8 1.951 → 1.895"], "columns": "atom | place at x = 0, in Å from the defect's middle | move to x = 1, in Å | moments at x = 0 and 1, in μB | Bader charges likewise", "nearest_atoms": ["S1 | -0.24 -2.03 -1.20 | 0.00 0.04 0.02 | 0.00 0.02 | -1.62 -1.61", "H1 | 0.24 2.03 1.20 | -0.46 -0.35 -0.81 | 0.00 0.21 | 0.05 -0.21", "C1 | 1.29 2.37 1.32 | 0.01 0.05 0.05 | 0.00 0.06 | -2.29 -2.77", "Si1 | -0.34 3.44 2.07 | 0.10 -0.11 -0.06 | 0.00 0.02 | 2.84 2.87", "Si2 | 1.36 0.57 2.04 | -0.04 0.08 -0.01 | 0.00 0.01 | 2.87 2.86", "C2 | -1.77 2.44 1.37 | -0.01 -0.02 0.00 | 0.00 0.06 | -2.83 -2.79", "Si3 | 1.35 2.46 -0.61 | -0.03 0.00 0.07 | 0.00 0.05 | 2.86 2.84", "Si4 | -0.24 0.01 -0.45 | 0.00 0.10 0.04 | 0.00 0.11 | 2.84 2.81", "Si5 | 1.54 -3.05 -0.44 | -0.01 0.01 0.00 | 0.00 0.00 | 2.85 2.85", "Si6 | -2.02 -3.05 -0.44 | 0.01 0.01 0.00 | 0.00 0.00 | 2.85 2.84", "Si7 | -0.24 -2.02 -3.40 | 0.00 0.00 0.02 | 0.00 0.00 | 2.86 2.86", "C3 | -0.23 -0.22 1.39 | -0.01 -0.02 0.02 | 0.00 0.04 | -2.84 -2.81", "Si8 | 2.84 3.33 2.00 | 0.01 -0.02 -0.02 | 0.00 0.02 | 2.87 2.86"]}, "curves_in_HSE06": {"columns": "x | Q in u½Å | the cell's energy in eV above its own minimum, of S_C–H_i(+3) | of S_C–H_i(+2). Brackets mark a point that the curve leaves out, as one charge's electrons are changing their state there or before it, and a dash one that wasn't obtained.", "points": ["-0.76 | -1.27 | 1.869 | (2.793)", "-0.46 | -0.77 | 1.280 | (2.214)", "-0.29 | -0.48 | 0.582 | (1.513)", "-0.15 | -0.25 | 0.160 | (1.075)", "0.00 | 0.00 | 0.000 | (0.846)", "0.11 | 0.18 | 0.080 | 0.786", "0.22 | 0.37 | 0.296 | 0.720", "0.33 | 0.55 | 0.604 | 0.612", "0.44 | 0.74 | 0.963 | 0.476", "0.56 | 0.92 | 1.335 | 0.332", "0.67 | 1.11 | 1.693 | 0.201", "0.78 | 1.29 | 2.018 | 0.095", "0.89 | 1.48 | 2.301 | 0.025", "1.00 | 1.66 | 2.537 | 0.000", "1.27 | 2.10 | (2.855) | 0.180", "1.47 | 2.44 | (3.226) | 0.634", "1.68 | 2.79 | – | 1.408", "1.90 | 3.16 | – | 2.542"]}, "host_crystal": {"primitive_cell_Å": ["3.0779 0.0000 0.0000", "-1.5390 2.6655 0.0000", "0.0000 0.0000 10.0772"], "supercell_matrix": [[0, 4, 0], [2, -1, -1], [-5, -2, 0]], "nearest_image_Å": 12.3, "means_over_directions_in_r²SCAN": {"optical_permittivity": 6.64, "static_permittivity": 10.0, "mean_longitudinal_optical_phonon_meV": 121}, "masses_of_one_band_and_valley_in_HSE06": {"electron": {"density_of_states": 0.35, "harmonic_mean": 0.34}, "hole": {"density_of_states": 1.6, "harmonic_mean": 0.68}}}, "notes_on_the_results": {"notes_with_values_in_HSE06_unless_they_name_another_method": ["At the other charge's structure S_C–H_i(+3) has a lower electronic state than the one whose values are given: by 0.16 eV in HSE06 (net spin 1 μB), 0.22 eV in DD-r²SCAN (net spin 0.5 μB), 0.16 eV in HISS (net spin 1.5 μB) and 0.19 eV in r²SCAN (net spin 1.5 μB).", "In S_C–H_i(+3) the parts have moved apart.", "S_C–H_i(+2) is never the lowest charge (a negative U), by at least 0.75 eV: +3 and +1 are equal at 0.55 eV from the valence band's edge.", "In the search for starts this pair at +3 lay above its separated parts at every Fermi level, so there it isn't bound, and would last only while they can't move.", "In HSE06, DD-r²SCAN, HISS and r²SCAN an atom moves by over 0.6 Å, so one straight vibration describes the change only roughly."]}, "run_times": ["HSE06 relaxation and search for lower electronic states in our DFT code, 3 runs (161 atoms): 24 to 34 s each on one H100.", "HSE06 in our DFT code: both charges' relaxations, the points of both curves, and the searches for lower electronic states (161 atoms): 266 s on one H100.", "HSE06 relaxation of the perfect supercell, and band edges in the primitive cell, in our DFT code (160 atoms): 14 s on one H200.", "HSE06 electron–phonon couplings with the band edges in our DFT code (161 atoms): 61 s on one H100.", "DD-r²SCAN in our DFT code: both charges' relaxations, the points of both curves, and the searches for lower electronic states (161 atoms): 333 s on one H100.", "DD-r²SCAN relaxation of the perfect supercell, and band edges in the primitive cell, in our DFT code (160 atoms): 15 s on one H200.", "HISS in our DFT code: both charges' relaxations, the points of both curves, and the searches for lower electronic states (161 atoms): 335 s on one H100.", "HISS relaxation of the perfect supercell, and band edges in the primitive cell, in our DFT code (160 atoms): 38 s on one H200.", "r²SCAN in our DFT code: both charges' relaxations, the points of both curves, and the searches for lower electronic states (161 atoms): 1,621 s on 32 vCPUs (AMD EPYC 9755).", "r²SCAN relaxation of the perfect supercell, and band edges in the primitive cell, in our DFT code (160 atoms): 17 s on 32 vCPUs (AMD EPYC)."]}